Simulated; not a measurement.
{"formula": "SrGa2Ge2O8", "space_group": "P2_1/c", "property": "point defect", "of": {"defect": "F on O's site", "site": ["O", "4e", 0.4243, 0.1981, 0.5843]}, "method": {"name": "r²SCAN supercell at one k-point, searched from several starting structures in PBEsol, relaxed in VASP, given its energies by single points in our DFT code, corrected for its size, and set against HSE06's band edges", "program": "VASP 6.6.1 for the supercells' structures, with our DFT code for their energies, our DFT code for the band edges and the permittivity, and pydefect 0.10.1 for the correction", "known_error": "Twenty donors' levels were 0.15 eV from measured ones on average, but the seven deeper than 0.1 eV were 0.4 off and the worst 1.4; formation energies were 0.5 eV off for Schottky and Frenkel pairs, nearly all in halides, and a like calculation of neutral oxygen vacancies was 0.8 eV off. All those tests but the oxygen vacancies' had VASP's energies for the supercells, and not our DFT code's. The cells weren't relaxed again in our DFT code, which would usually change the energies only slightly."}, "notes": ["The remaining notes are on the crystal's structure and ground state.", "The gap in r²SCAN is typically 20 to 30% too narrow, by our tests."], "caution": "Some of these results are doubtful; see the notes after them.", "structure": {"cell": {"a": 8.592, "b": 9.694, "c": 9.214, "beta": 90.51}, "sites": [["Sr", "4e", 0.2499, 0.0869, 0.1152], ["Ga", "4e", 0.069, 0.6934, 0.0532], ["Ga", "4e", 0.4329, 0.0762, 0.7348], ["Ge", "4e", 0.0618, 0.0799, 0.7428], ["Ge", "4e", 0.4411, 0.6986, 0.0575], ["O", "4e", 0.0166, 0.0789, 0.3089], ["O", "4e", 0.0666, 0.6271, 0.6183], ["O", "4e", 0.0697, 0.1976, 0.6001], ["O", "4e", 0.2448, 0.075, 0.8292], ["O", "4e", 0.2614, 0.6348, 0.0022], ["O", "4e", 0.4243, 0.1981, 0.5843], ["O", "4e", 0.433, 0.6296, 0.6174], ["O", "4e", 0.4809, 0.0917, 0.3055]], "relaxed_in": "r²SCAN", "starting_structure": "a measured one from the Crystallography Open Database"}, "values": {"host_band_gap_eV": 5.15, "stable_charges": null, "transition_levels": [{"charges": "+1/0", "above_valence_band_eV": null, "below_conduction_band_eV": null}, {"charges": "0/-1", "above_valence_band_eV": null, "below_conduction_band_eV": null}], "formation_energy_with_fermi_level_at_valence_band_top_eV": {"+1": -1.98, "0": null, "-1": 6.28}, "formation_energy_with_fermi_level_in_mid_gap_eV": 0.59, "growth_for_these_energies": {"favours_the_defect": "most", "chemical_potentials_from_elements_at_0_K_eV": {"F": -4.05, "O": -2.73}, "in_equilibrium_with": ["elemental Ge", "solid Ga₂O₃ from the Materials Project", "solid SrF₂ from the Materials Project", "solid GeO₂ from the Materials Project"]}, "unpaired_electrons": {"+1": 0, "0": 1, "-1": 0}}, "ground_state": {"method": "r²SCAN", "program": "our DFT code", "energy_above_hull_meV_per_atom": 0, "magnetic_order": "none"}, "notes_on_the_results": {"notes": ["Charges from +1 to −1 were calculated, in a supercell of 104 atoms whose images lie 12.5 Å apart. There, at one mean-value k-point, away from Γ, VASP relaxed 15 defect structures with PBEsol, and then, with r²SCAN, the best at each charge that the defect held. A relaxation stops, often at its first step in the second functional, once it is predicted to gain under 4 meV more in the first or 8 meV in the second, and that gain is counted. One that runs out of steps may have up to 50 meV left. The size correction (after Kumagai and Oba) uses a static permittivity of 7.0 to 7.6 by axis. Of three sites it is on the one that is lowest at a charge of +1, by 0.04 and 0.06 eV in PBEsol. Its other charges were started only there, and on another site its levels may differ. Of the eight sites that O has, only three were calculated.", "Aligned by the mean electrostatic potential, HSE06's valence-band top lies 0.83 eV below r²SCAN's, and its conduction-band bottom 0.37 eV above r²SCAN's, whose gap is 3.94 eV with the supercell's settings. Unless it is said below, a deep level stays put while those edges move, so its depth changes by that edge's shift.", "The formation energies and levels are from single points in our DFT code with r²SCAN, at the same k-point, on the structures that VASP relaxed: the perfect cell's and the defect's at charges of +1, 0 and −1, and also as the trapped electron distorts it. The elements' energies are our DFT code's too, as the chemical potentials are. The structures, the spins, the orbitals that decide which states count and the relaxation that follows a capture are VASP's. So are r²SCAN's own gap and band edges above.", "The charges' crossing (+1/−1) lies 4.13 eV above the valence-band top.", "At a charge of +1, it has 1 Ge at 1.89 Å and 1 Ga at 1.95 Å, where O had 1 Ge at 1.75 Å, 1 Ga at 1.82 Å and 1 Sr at 2.58 Å (of which 1 Sr is now 2.82 Å away). At a charge of −1, it has 1 Ga at 1.99 Å and 1 Sr at 2.40 Å, where O had 1 Ge at 1.75 Å, 1 Ga at 1.82 Å and 1 Sr at 2.58 Å (of which 1 Ge is now 2.48 Å away), and lies 1.1 Å off the site, and 2 O atoms have moved 0.6 to 0.7 Å away from the defect's site. At a charge of 0 the defect has the localised electron. 39% of its orbital is on one Ge, with 39% in all on three O and 10% on one F nearby. The Ge's 3 bonds to O, of 1.73 Å, lengthen by 0.07 Å, and its bond to F, of 1.89 Å, lengthens by 0.43 Å. The Ge moves 0.29 Å relative to those neighbours.", "The following capture's numbers are only for information, and aren't settled, since the energy of one of its two charges isn't. At a charge of 0 the defect can capture a hole from the valence-band top, which frees 3.91 eV. The atoms then move, by 5.6 amu^½ Å in mass-weighted distance, and give 2.28 eV to phonons, so the emission peaks at 1.63 eV. Of that relaxation, 0.35 eV is the correction for the cell's size, mostly for the ions' polarisation beyond it. The motion and its forces are only those within the cell. By the forces that set off that motion, the phonons' mean energy is 47 meV, and so the Huang–Rhys factor is 49. That makes the band 0.77 eV wide at half its height in the cold, and 0.91 eV at 300 K. The two states' parabolas cross 0.29 eV up, which is the classical barrier to capture without light. Any error in HSE06's gap passes into these energies.", "At a charge of 0 the electron is loosely trapped. In our tests such ones came out up to 1.1 eV deeper than in HSE06, so that charge's energy and levels aren't settled.", "These numbers aren't settled, and are only for information. The charges that came out stable are +1, 0 and −1. With the Fermi level at the valence-band top, the formation energy came out at 1.93 eV at a charge of 0. A localised carrier's energy is from an orbital of the distorted cell without it, and moves with its band edge from r²SCAN to HSE06. Counted from the valence-band top, the runs put the level (+1/0) at 3.90 eV and the level (0/−1) at 4.35 eV.", "F₂ and O₂ are taken as no richer than at 1000 K and 1 bar, and all else is at 0 K. With the Fermi level less than 1.98 eV above the valence-band top its energy is below zero, so it would form until it had pushed the Fermi level back.", "Only the nearest neighbours are listed, so longer bonds may be left out. HSE06 often makes so wide a gap too narrow, by a few tenths of an eV or, in the widest, by over 2 eV, so levels may lie further from one edge or both than is given, and one just inside the true gap may be missed. The edges' error also passes into the formation energies of charged states, and of those with a shallow or localised carrier."]}, "run_times": {"this_property": ["Our DFT code, r²SCAN single point (52 atoms, 16 k-points): 18 s on 16 vCPUs (AMD EPYC).", "Our DFT code, r²SCAN single point, 5 runs (104 atoms, 1 k-point): from 51 s (charged cell) to 3.9 min (spin-polarised) on 4 vCPUs (Intel Xeon), summing to 9.2 min.", "Our DFT code, HSE06 single point (52 atoms, 8 k-points): 2.4 min on 32 vCPUs (AMD EPYC).", "Our DFT code, r²SCAN single point with band energies (52 atoms, 36 k-points, bands at 4 k-points): 25 s on 16 vCPUs (AMD EPYC).", "Our DFT code, r²SCAN single point with band energies (52 atoms, 36 k-points, bands at 12 k-points): 3.0 min on 4 vCPUs (Intel Xeon).", "Our DFT code, r²SCAN DFPT Γ-point phonons, permittivity and Born charges with their ground state (52 atoms, 16 k-points, further k-points of its own for the field's response): 5.2 min on 16 vCPUs (AMD EPYC).", "pydefect, finite-size charge corrections, 19 runs: 2 to 3 s each on 4 vCPUs, summing to 45 s.", "Its runs, timed or not, include those on the perfect crystal, and any on an element, but not those behind its hull of competing phases."]}}